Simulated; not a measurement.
{"molecule": "SbH(tBu)2", "what": "The cross section and rate for the ionisation of bis(tert-butyl)hydridoantimony by electrons, with its polarisability, in the gas", "formula": "C8H19Sb", "ligands": {"tBu": "tert-butyl"}, "about": "Each species is calculated as one molecule in vacuum, in its lowest form found. Molecules are chosen to fill series, and some have never been made.", "series": ["The ions of MH(tBu)2, in the gas", "The ions of SbHX2, in the gas", "The ions of SbH₃₋ₙ(tBu)ₙ, in the gas"], "method": {"structure": "The lowest form found of the neutral, a singlet, from starts that the learned potential OrbMol-v2 proposed. It was relaxed in ωB97X-D3(BJ), in PySCF.", "cross_section": "The binary-encounter-Bethe (BEB) model of Kim and Rudd (Phys. Rev. A 50, 3954), a formula with no fitted constant, on the binding and kinetic energies of Hartree–Fock orbitals from PySCF 2.15.1. Those are in def2-TZVP. The level with the largest share (94%) of the orbital that ωB97X-D3(BJ)'s ion lacks is moved to ωB97M-V's vertical ionisation energy, as is any that lies above that, and the others keep Hartree–Fock's energies, which are often too deep. The rates depend strongly on those levels, so they're rougher than the peak. It's the total over all the ions that a collision gives, but leaves out excitation followed by autoionisation. Orbitals of like energies are listed together. Atoms beyond Ne have that basis uncontracted, and SBKJC core potentials, after Huo and Kim (Chem. Phys. Lett. 319, 576). Ionisation from those cores is left out.", "on_G₀W₀'s_levels": "The same sum, on ωB97X-D3(BJ)'s orbitals in that basis, with their binding energies from PySCF's G₀W₀ (density-fitted, by analytic continuation), and with no level moved. Each estimates a band of the photoelectron spectrum, without spin–orbit coupling, though beyond about 20 eV a real band often breaks up into satellites. Levels that DFT puts deeper than 40 eV only keep DFT's energies, and are marked so. A level's make-up is Löwdin's, in the free atoms' orbitals.", "dipole_and_polarisability": "ωB97M-V without its VV10 term, in PySCF, with all electrons in x2c-TZVPPall and diffuse functions. The polarisability is the electronic part alone, from the dipole in small static fields."}, "checks_against_measurements": ["On 13 measured peak cross sections of main-group molecules (etchants, CO2 and halides of Si, Ga, Ge and Sn), BEB on Hartree–Fock's levels is off by a mean of 1.54 Å² (20.6%), and it misses the limits that were set beforehand (20% in values, 50% in their differences, and 85% of those with the right sign). Its mean signed error is -9.8%, and its largest is 3.71 Å². Its differences between related molecules are 38% off, and 10 of the 11 that are clearly not zero have the right sign. On those 13, BEB on G₀W₀'s levels is off by 22.7%, and misses the limits too. On 7 more (alcohols, oxides of nitrogen and C2H2), which are too few to judge, the two are off by 12.5% and 20.6%, or 16.1% and 19.5% with a rough value for SiMe4.", "The rates, and the cross sections away from the peak, aren't checked.", "On 240 measured photoelectron bands up to 20 eV, of 50 small closed-shell molecules with no metal (matched in order), G₀W₀ is off by a mean of 0.24 eV (1.6%) and at most 1.0 eV, which passes the limit of 3% that was set beforehand. On 58 measured first bands of closed shells, many with heavy atoms, G₀W₀ is off by a mean of 0.15 eV (1.3%) and at most 0.5 eV, which passes the limit of 3% that was set beforehand. Radicals' aren't checked.", "On 16 measured polarisabilities (of hydrides, halides, three metallocenes and OsO4), ωB97M-V is off by a mean of 0.31 Å³ (3.6%), which passes the limit of 6% that was set beforehand, as do its trends. It had no case like this one, so this counts as unchecked."], "vertical_ionisation_energy_eV": {"ωB97M-V": 8.0, "PBE0-D3(BJ)": 7.86, "r²SCAN-D4": 7.82, "B2GP-PLYP-D3(BJ)": 7.95, "CCSD(T)": 8.05}, "Hartree–Fock_orbitals_[binding_eV,kinetic_eV,electrons]": [[8.4, 17.0, 2, "moved to the ionisation energy"], [9.8, 28.8, 2], [11.2, 19.3, 2], [12.7, 34.4, 4], [12.9, 33.6, 4], [14.0, 28.4, 4], [14.6, 27.1, 6], [14.8, 25.9, 2], [15.5, 21.9, 2], [16.1, 26.2, 4], [16.5, 24.7, 4], [16.8, 23.2, 2], [18.7, 23.7, 2], [20.1, 34.6, 2], [21.3, 23.9, 2], [25.3, 34.6, 8], [29.5, 33.9, 4], [305.4, 435.9, 16]], "BEB_cross_section_Å²": {"8 eV": 0.00141, "10 eV": 0.691, "12 eV": 1.7, "15 eV": 4.02, "20 eV": 9.84, "30 eV": 18.4, "50 eV": 25.1, "70 eV": 26.2, "100 eV": 25.2, "200 eV": 19.6, "500 eV": 11.3, "1000 eV": 6.79}, "its_peak": {"eV": 70, "Å²": 26.2}, "BEB_rate_coefficient_for_Maxwellian_electrons_m³_per_s": {"kT = 2 eV": {"value": 9.7e-16, "with_the_methods'_highest_and_lowest_ionisation_energies": [9.5e-16, 1.1e-15]}, "kT = 3 eV": {"value": 6.4e-15, "with_the_methods'_highest_and_lowest_ionisation_energies": [6.3e-15, 6.7e-15]}, "kT = 5 eV": {"value": 3.8e-14, "with_the_methods'_highest_and_lowest_ionisation_energies": [3.7e-14, 3.8e-14]}, "kT = 10 eV": {"value": 1.9e-13, "with_the_methods'_highest_and_lowest_ionisation_energies": [1.9e-13, 1.9e-13]}}, "on_G₀W₀'s_levels": {"G₀W₀_levels_[binding_eV,kinetic_eV,electrons,make-up]": [[8.2, 18.4, 2, "61% Sb 5p, 20% C 2p"], [9.3, 29.6, 2, "55% C 2p, 23% Sb 5p"], [10.6, 19.8, 2, "41% H 1s, 31% Sb 5p"], [11.7, 35.0, 4, "74% C 2p, 24% H 1s"], [12.0, 34.1, 4, "74% C 2p, 24% H 1s"], [13.1, 29.1, 4, "56% C 2p, 42% H 1s"], [13.6, 27.7, 6, "61% C 2p, 36% H 1s"], [13.9, 26.2, 2, "60% C 2p, 35% H 1s"], [14.4, 22.9, 2, "45% C 2p, 34% H 1s"], [14.9, 26.7, 4, "68% C 2p, 27% H 1s"], [15.2, 25.0, 4, "64% C 2p, 29% H 1s"], [15.5, 23.7, 2, "67% C 2p, 25% H 1s"], [17.0, 27.7, 2, "47% C 2p, 25% H 1s"], [18.0, 35.4, 2, "39% C 2p, 30% C 2s"], [18.8, 20.6, 2, "35% C 2p, 29% Sb 5s"], [22.3, 35.4, 8, "48% C 2s, 33% H 1s"], [25.2, 34.4, 4, "64% C 2s"], [279.5, 435.5, 16, "99% C 1s", "DFT's"]], "BEB_cross_section_Å²": {"10 eV": 0.645, "12 eV": 1.8, "15 eV": 5.01, "20 eV": 12.0, "30 eV": 21.5, "50 eV": 28.5, "70 eV": 29.5, "100 eV": 28.1, "200 eV": 21.6, "500 eV": 12.4, "1000 eV": 7.42}, "its_peak": {"eV": 68, "Å²": 29.5}, "BEB_rate_coefficient_for_Maxwellian_electrons_m³_per_s": {"kT = 2 eV": 1.1e-15, "kT = 3 eV": 7.4e-15, "kT = 5 eV": 4.4e-14, "kT = 10 eV": 2.2e-13}, "agreement": "Its first level, at 8.23 eV, is 3% above ωB97M-V's vertical ionisation energy without its spin–orbit shift. Its peak is 12% above that on Hartree–Fock's levels, and its rate at kT = 3 eV is 16% above theirs."}, "in_ωB97M-V": {"dipole_moment_D": 0.93, "mean_polarisability_Å³": 21.9}, "atoms_in_ωB97X-D3(BJ)_Å": "Sb 0.000 0.000 0.000; H 1.211 1.191 0.187; C -2.904 0.794 0.490; C -1.524 1.144 1.054; C -1.286 2.655 1.003; C -1.428 0.665 2.509; H -3.079 -0.295 0.476; H -3.697 1.247 1.114; H -3.038 1.173 -0.535; H -2.062 3.180 1.591; H -0.306 2.922 1.429; H -1.323 3.050 -0.022; H -1.624 -0.416 2.597; H -0.430 0.860 2.937; H -2.167 1.194 3.137; C 1.045 0.079 -2.766; C -0.301 0.421 -2.113; C -1.380 -0.532 -2.639; C -0.669 1.871 -2.426; H 1.846 0.754 -2.422; H 0.972 0.177 -3.865; H 1.356 -0.956 -2.546; H -2.363 -0.335 -2.185; H -1.491 -0.418 -3.733; H -1.122 -1.586 -2.438; H 0.075 2.577 -2.025; H -0.717 2.020 -3.521; H -1.654 2.145 -2.017", "run_times": ["ωB97X-D3(BJ) relaxations of a neutral species, with its vibrations, and its single points in four functionals and with spin–orbit coupling, and its ions at that structure, its Hartree–Fock orbitals and its dipole in small fields, in PySCF (28 atoms): 1,092 s on 16 vCPUs (AMD EPYC).", "ωB97X-D3(BJ) single points of a neutral and its cation, with the neutral's Hartree–Fock orbitals and G0W0 levels, in PySCF (28 atoms): 133 s on 16 vCPUs (AMD EPYC)."]}